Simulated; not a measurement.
{"material": "amorphous Si₇₃Zr₂₀Ca₇ oxynitride with 42% N", "family": "silicate glasses and oxynitrides", "design": {"base": "Si", "second": "Ca", "second_percent": 7, "third": "Zr", "third_percent": 20, "fourth": null, "fourth_percent": 0, "nitrogen": 42}, "nominal_atomic_percent": {"Ca": 2.7, "N": 25.82, "O": 35.65, "Si": 28.13, "Zr": 7.71}, "method": "One cell of this glass, which learned potentials quenched from the melt and DFT then relaxed. One cell's values scatter about the glass's. Springs kept the hot anions from pairing. So fast a quench leaves more disorder than a real glass has, and the composition may really crystallise or unmix. VASP then calculated the cells in r²SCAN+rVV10 at one k-point, without spin. A learned potential proposes how the ions follow a strain or a field, and directions in which it slides are pinned. That can leave one cell's modulus a fifth too high. The moduli are Voigt's averages, an upper bound. Neighbours are counted within 1.32 times the cation's usual distance to its three nearest anions, and their means are over the cations. The mean bond length averages each kind of bond's median. The formation energy is from the elements' crystals and molecules, with no correction. The electrons' responses are plain r²SCAN's. The spectrum is of independent electrons on a finer mesh, with the empty bands raised by HSE06's shift. Tauc's line is fitted where α is 30,000 to 200,000 per cm, and no gap is given where it ends well below the cells' lowest transitions. The index is at 633 nm, from ε∞ in a finite field, with that spectrum's dispersion.", "check_against_measurements": {"summary": "Against measurements on dense films and bulk glasses of oxides and oxynitrides, this method's mean error, and its root-mean-square error in a change, were: density 1% low and 5% (45 cases); Young's modulus 18% low and 21% (29 cases); index 1% high and 3% (34 cases); dielectric constant κ 3% low and 37% (76 cases); Tauc gap 13% low and 23% (31 cases, and 1 with no value). Over amorphous materials of all sorts, they were 1% high and 2% for 50 bond lengths, and 1% high and 13% for 53 coordination numbers. No formation energy or thermal conductivity was compared.", "properties": {"density": {"bar": "met", "least_change_taken_as_resolved": "12%"}, "Young's modulus": {"bar": "missed, with an error in a change of 21% (23% among films), against a bar of 11% and 64% for predicting no change", "least_change_taken_as_resolved": "26%"}, "refractive index": {"bar": "missed, with an error in a change of 4.1% among films, against a bar of 3.5% and 19% for predicting no change", "least_change_taken_as_resolved": "7%"}, "dielectric constant κ": {"bar": "missed, with an error in a change of 37% (45% among films), against a bar of 15% and 90% for predicting no change", "least_change_taken_as_resolved": "45%"}, "Tauc gap": {"bar": "missed, with an error in a change of 23%, against a bar of 9% and 39% for predicting no change", "least_change_taken_as_resolved": "26%"}, "mean bond length": {"bar": "missed, with an error in a change of 2.7% among films, against a bar of 2% and 22% for predicting no change", "least_change_taken_as_resolved": "4%"}, "mean coordination number": {"bar": "missed, with an error in a change of 13% (15% among films), against a bar of 10% and 69% for predicting no change", "least_change_taken_as_resolved": "17%"}}}, "atoms_in_the_cell": {"Ca": 2, "N": 26, "O": 35, "Si": 28, "Zr": 8}, "density_g_per_cm3": 3.352, "youngs_modulus_gpa": 128.368, "mean_coordination": 4.447, "mean_bond_length_angstrom": 1.864, "formation_energy_ev_per_atom": -2.217, "static_dielectric_constant": 10.124, "refractive_index": 1.926, "tauc_gap_ev": 3.75, "bulk_modulus_gpa": 95.83, "shear_modulus_gpa": 50.272, "electronic_dielectric_constant": 3.586, "hse06_gap_between_levels_at_gamma_ev": 4.12, "failures": [], "structure_from_the_learned_potential": {"cubic_cell_side_angstrom": 10.806, "positions_angstrom": {"Ca": [[10.469, 0.583, 9.866], [2.289, 8.653, 4.409]], "N": [[7.818, 1.473, 1.157], [8.922, 7.469, 5.434], [7.38, 9.702, 4.604], [3.352, 9.512, 0.331], [5.068, 5.265, 5.645], [3.299, 7.46, 2.523], [2.412, 3.789, 1.822], [2.18, 6.679, 0.382], [10.263, 0.809, 2.581], [4.817, 1.073, 5.616], [4.442, 9.624, 4.462], [9.875, 9.062, 3.189], [6.687, 2.907, 9.646], [9.899, 4.803, 5.299], [0.457, 9.917, 0.525], [7.299, 4.501, 4.072], [9.083, 6.234, 2.953], [2.354, 1.254, 1.066], [3.64, 7.576, 6.5], [7.976, 7.256, 9.856], [5.596, 0.334, 2.872], [5.069, 9.23, 8.863], [0.687, 6.79, 4.002], [9.079, 4.614, 10.329], [5.408, 0.852, 10.29], [10.494, 2.466, 0.479]], "O": [[6.164, 7.874, 6.201], [1.364, 4.205, 4.004], [0.024, 5.208, 1.259], [3.135, 0.444, 9.082], [9.845, 8.699, 8.253], [8.964, 0.985, 6.807], [6.055, 8.161, 2.787], [1.277, 1.794, 7.605], [4.581, 2.502, 7.958], [1.595, 5.545, 6.31], [6.634, 3.084, 6.368], [2.943, 1.327, 3.783], [2.086, 6.64, 8.587], [10.616, 6.954, 10.042], [9.409, 3.422, 2.743], [7.156, 5.135, 1.358], [10.46, 9.961, 5.835], [7.778, 9.458, 7.224], [5.901, 2.956, 2.422], [0.984, 4.56, 9.804], [10.781, 1.865, 4.811], [1.069, 8.043, 6.631], [3.908, 3.184, 10.355], [5.5, 6.273, 8.185], [5.096, 5.525, 2.725], [8.126, 0.481, 9.344], [7.865, 1.493, 3.772], [1.662, 10.012, 2.648], [6.338, 0.695, 7.502], [0.873, 10.229, 8.232], [9.562, 6.167, 7.807], [9.28, 3.348, 7.953], [7.611, 5.31, 6.643], [4.906, 7.291, 0.602], [2.799, 10.408, 6.612]], "Si": [[1.28, 6.182, 9.888], [3.256, 7.86, 0.828], [0.742, 5.362, 4.941], [4.933, 7.076, 2.353], [10.804, 10.01, 2.151], [4.309, 10.349, 9.883], [2.116, 0.409, 7.816], [6.763, 1.55, 2.586], [5.548, 1.961, 6.756], [2.033, 10.412, 1.021], [5.976, 9.593, 3.635], [6.364, 4.511, 2.619], [2.923, 2.726, 0.713], [6.516, 4.533, 5.591], [9.048, 5.99, 6.268], [8.96, 4.691, 3.703], [7.86, 0.199, 7.708], [9.863, 7.477, 3.83], [0.122, 9.228, 7.164], [10.597, 4.066, 0.036], [2.193, 6.921, 7.014], [5.037, 6.607, 6.574], [7.627, 8.57, 5.813], [7.093, 1.387, 10.386], [9.429, 7.333, 8.986], [5.056, 2.397, 9.511], [9.417, 2.06, 1.719], [4.334, 0.559, 4.115]], "Zr": [[1.37, 2.223, 3.049], [8.821, 6.13, 0.847], [9.269, 0.142, 4.407], [4.724, 9.786, 6.554], [10.444, 2.455, 6.632], [1.803, 5.705, 2.267], [5.924, 7.568, 9.567], [7.887, 4.386, 8.769]]}}, "structure_relaxed_by_dft": {"cubic_cell_side_angstrom": 10.768, "positions_angstrom": {"Ca": [[10.439, 0.6, 9.809], [2.267, 8.649, 4.423]], "N": [[7.785, 1.463, 1.15], [8.905, 7.441, 5.423], [7.353, 9.669, 4.591], [3.339, 9.476, 0.322], [5.044, 5.233, 5.626], [3.292, 7.447, 2.533], [2.389, 3.763, 1.835], [2.163, 6.653, 0.408], [10.22, 0.796, 2.56], [4.814, 1.058, 5.574], [4.428, 9.57, 4.435], [9.834, 9.02, 3.166], [6.669, 2.897, 9.602], [9.871, 4.765, 5.3], [0.441, 9.88, 0.492], [7.274, 4.478, 4.053], [9.055, 6.204, 2.953], [2.327, 1.253, 1.027], [3.633, 7.555, 6.486], [7.949, 7.265, 9.841], [5.577, 0.305, 2.835], [5.047, 9.197, 8.809], [0.695, 6.751, 3.999], [9.024, 4.615, 10.304], [5.383, 0.853, 10.249], [10.455, 2.457, 0.464]], "O": [[6.144, 7.837, 6.169], [1.38, 4.168, 4.028], [0.028, 5.195, 1.255], [3.123, 0.448, 9.041], [9.808, 8.698, 8.228], [8.94, 0.982, 6.772], [6.063, 8.096, 2.786], [1.296, 1.816, 7.541], [4.555, 2.499, 7.916], [1.587, 5.517, 6.325], [6.632, 3.062, 6.348], [2.928, 1.305, 3.754], [2.095, 6.65, 8.585], [10.576, 6.954, 10.023], [9.391, 3.396, 2.736], [7.112, 5.139, 1.351], [10.429, 9.927, 5.795], [7.738, 9.413, 7.207], [5.862, 2.936, 2.406], [0.966, 4.55, 9.752], [10.731, 1.853, 4.783], [1.06, 8.012, 6.615], [3.901, 3.204, 10.317], [5.5, 6.237, 8.163], [5.046, 5.479, 2.732], [8.102, 0.478, 9.307], [7.82, 1.494, 3.767], [1.65, 9.959, 2.616], [6.311, 0.688, 7.467], [0.873, 10.219, 8.189], [9.533, 6.158, 7.801], [9.251, 3.325, 7.947], [7.59, 5.289, 6.625], [4.888, 7.256, 0.61], [2.801, 10.362, 6.57]], "Si": [[1.271, 6.168, 9.868], [3.239, 7.838, 0.841], [0.751, 5.332, 4.946], [4.914, 7.034, 2.362], [10.755, 9.963, 2.119], [4.292, 10.313, 9.843], [2.123, 0.425, 7.763], [6.729, 1.533, 2.567], [5.522, 1.954, 6.714], [2.015, 10.375, 0.989], [5.957, 9.537, 3.617], [6.33, 4.487, 2.606], [2.92, 2.722, 0.712], [6.495, 4.511, 5.573], [9.027, 5.968, 6.26], [8.935, 4.66, 3.692], [7.835, 0.199, 7.675], [9.837, 7.447, 3.822], [0.123, 9.209, 7.133], [10.543, 4.058, 0.03], [2.191, 6.899, 7.008], [5.017, 6.576, 6.552], [7.605, 8.533, 5.791], [7.061, 1.381, 10.348], [9.394, 7.335, 8.967], [5.036, 2.399, 9.468], [9.382, 2.043, 1.701], [4.32, 0.537, 4.081]], "Zr": [[1.35, 2.209, 3.05], [8.789, 6.135, 0.857], [9.229, 0.148, 4.388], [4.733, 9.749, 6.541], [10.416, 2.485, 6.596], [1.809, 5.681, 2.28], [5.9, 7.542, 9.55], [7.847, 4.377, 8.737]]}}, "run_times": ["melt and quench on the learned potential PET-MAD-S 1.6 (with VASP's single points, to correct its pressure), 6 runs (99 to 102 atoms): 4,587 to 8,021 s each on 4 vCPUs (AMD EPYC, Intel Xeon).", "r²SCAN+rVV10 relaxation in VASP, 6 runs (99 to 102 atoms): 227 to 681 s each on 16 vCPUs (AMD EPYC, Intel Xeon).", "r²SCAN response to a field in VASP, 4 runs (99 to 101 atoms): 1,442 to 1,978 s each on 16 vCPUs (AMD EPYC).", "r²SCAN+rVV10 force constants in VASP, 4 runs (99 to 101 atoms): 474 to 736 s each on 16 vCPUs (AMD EPYC, Intel Xeon).", "r²SCAN+rVV10 elastic constants in VASP, 6 runs (99 to 102 atoms): 564 to 1,206 s each on 16 vCPUs (AMD EPYC).", "HSE06 levels in VASP, 4 runs (99 to 101 atoms): 170 to 228 s each on 16 vCPUs (AMD EPYC).", "r²SCAN optical spectrum in VASP, 4 runs (99 to 101 atoms): 410 to 751 s each on 16 vCPUs (AMD EPYC, Intel Xeon)."]}